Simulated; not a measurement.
{"formula": "PbBiO2Cl", "space_group": "Cmcm", "property": "relaxed structure and ground state", "method": {"name": "vdW-DF3-opt2", "program": "VASP 6.6.1", "in_general": "The crystal is relaxed with density functional theory in VASP, a plane-wave PAW code, using vdW-DF3-opt2, a nonlocal van der Waals functional, with spin. DFT starts from a learned potential's guess (PET-MAD or PET-OMat) where that lies near the starting structure, and from the starting structure too where the guess goes far. A few collinear magnetic orders are tried wherever a moment survives, and the relaxation keeps the starting symmetry unless such an order lowers it. All this is at 0 K, for perfectly ordered crystals, without zero-point energy, spin–orbit coupling or a Hubbard U. VASP gives the energies, forces and stresses, and our own optimiser moves the atoms and the cell, with the stress corrected for the finite cutoff.", "caveats": ["Spin–orbit coupling, which is left out, may narrow this gap. In our tests on 266 insulators with bismuth, pooled over methods from PBE and r²SCAN to hybrids and G₀W₀, it took 0.45 eV off the gap in the median, and up to 1.7."]}, "values": {"volume_Å3_per_atom": 19.59, "density_g_per_cm3": 8.2, "formation_energy_eV_per_atom": -1.438, "band_gap_eV": 2.03, "least_direct_gap_eV": 2.06, "magnetic_order": "none"}, "structure": {"cell": {"a": 5.652, "b": 12.365, "c": 5.606}, "sites": [["Pb", "4c", 0, 0.1082, 0.25], ["Bi", "4c", 0, 0.4096, 0.25], ["O", "8e", 0.2618, 0, 0], ["Cl", "4c", 0, 0.7544, 0.25]], "relaxed_in": "vdW-DF3-opt2", "starting_structure": "a measured one from the Crystallography Open Database", "before_relaxation": {"space_group": "Cmcm", "cell": {"a": 5.627, "b": 12.425, "c": 5.575}, "sites": [["Pb", "4c", 0, 0.115, 0.25], ["Bi", "4c", 0, 0.41, 0.25], ["O", "8e", 0.25, 0, 0], ["Cl", "4c", 0, 0.75, 0.25]]}}, "measured": ["Measured at an unlisted temperature: a = 5.627 Å, b = 12.425 Å and c = 5.575 Å (Arkiv for Mineralogi och Geologi 2, 565, 1960; COD 9012425). The relaxed volume is 0.5% larger. In the measured cell, the relaxed fractional coordinates put every atom within 0.09 Å of its measured place."], "notes_on_the_results": {"notes": ["Relaxed PbBiO₂Cl: space group Cmcm, 10 atoms in the primitive cell, 19.59 Å³ per atom, 8.20 g/cm³", "Neighbours: Pb has 4 O at 2.44 Å and 4 Cl (2 at 3.28 and 2 at 3.36 Å). Bi has 4 O at 2.24 Å [BiO₄, all to one side, with angles of 74, 77 and 120°]. O has 2 Bi at 2.24 Å and 2 Pb at 2.44 Å. Cl has 4 Pb (2 at 3.28 and 2 at 3.36 Å). The shortest Bi–Bi distance is 3.59 Å, Pb–Bi 3.73 Å and Pb–Pb 3.88 Å.", "Formation energy: −1.438 eV per atom, from fcc Pb (space group Fm-3m), rhombohedral Bi (space group R-3m), O₂ molecules and Cl₂ molecules.", "Magnetism: no moments survive from a start with parallel spins.", "Band gap (vdW-DF3-opt2): 2.03 eV, indirect, from a point near k = (0.57, 0, 0.43) to Γ. The least direct gap is 2.06 eV, at Γ. Spin–orbit coupling, which is left out, may narrow this gap. In our tests on 266 insulators with bismuth, pooled over methods from PBE and r²SCAN to hybrids and G₀W₀, it took 0.45 eV off the gap in the median, and up to 1.7. Here k is in the reciprocal axes of the conventional cell."]}, "run_times": {"this_calculation": ["VASP, vdW-DF3-opt2 single point (10 atoms, 36 k-points, spin-polarised, light settings): 52 s on 16 vCPUs (AMD EPYC).", "The learned potential PET-OMat, finite-difference Hessian to precondition DFT's relaxation, 2 runs (10 atoms): 9 to 11 s each on 4 vCPUs (AMD EPYC).", "VASP, vdW-DF3-opt2 relaxation, 2 runs (10 atoms): 4.1 min (36 k-points, 4 steps) and 9.0 min (120 k-points, 5 steps) on 16 vCPUs.", "VASP, vdW-DF3-opt2 single point with band energies (10 atoms, 48 k-points, bands at 109 k-points): 2.5 min on 16 vCPUs (Intel Xeon).", "Together these used 4.4 vCPU-hours."]}}